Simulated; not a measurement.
{"formula": "BaRu2Ga2C", "space_group": "P4/mmm", "property": "Bader charges", "method": {"name": "r²SCAN, with Bader's analysis of the density", "program": "our DFT code", "known_error": "In our tests on over 100 crystals, our DFT code's and VASP's mean charges of an element differed by 0.01 e in the median, and by about 0.3 e at most, in perchlorates, where our DFT code's match a calculation with all the electrons."}, "notes": ["A Bader charge is not an oxidation state: in a salt it's usually smaller, and in an alloy it also counts how the atoms share the space.", "Our own script averages the atoms' charges, and gives any maximum of the density on a bond between two like atoms of a non-metal or metalloid to those atoms.", "Electrons between the atoms, as in an electride, count as an atom's unless the density has a maximum there."], "structure": {"cell": {"a": 4.121, "c": 6.136}, "sites": [["Ba", "1a", 0, 0, 0], ["Ru", "2e", 0, 0.5, 0.5], ["Ga", "2h", 0.5, 0.5, 0.2468], ["C", "1b", 0, 0, 0.5]], "relaxed_in": "r²SCAN", "starting_structure": "a calculated one from the Alexandria database"}, "values": {"mean_charges_e": {"Ba": 1.18, "Ru": -0.11, "Ga": -0.02, "C": -0.93}, "mean_basin_volumes_Å3": {"Ba": 24.1, "Ru": 17.0, "Ga": 17.9, "C": 10.4}}, "ground_state": {"method": "r²SCAN", "program": "our DFT code", "energy_above_hull_meV_per_atom": 29, "magnetic_order": "none"}, "run_times": {"this_property": ["Our DFT code, r²SCAN single point with Bader charges (6 atoms, 810 k-points): 19 s on 4 vCPUs (Intel Xeon)."]}}